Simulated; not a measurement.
{"formula": "Mn3FeCo4", "space_group": "P4/mmm", "property": "relaxed structure and formation energy", "method": {"name": "r²SCAN", "program": "dft", "known_error": "On magnetic metals in our tests, it missed measured formation enthalpies by 0.08 eV per atom and volumes by 2% on average. Its competing phases and elements may have used one too. Put on one zero, their energies agreed within 0.13 meV per atom in nine of ten, but about one magnetic run in fifty ended in another state."}, "notes": ["A learned potential took the relaxation's first steps, and DFT finished it. No distortion of lower symmetry was looked for, except any that an order of spins or orbitals brings, so the crystal may be unstable against one.", "The hull is built from a list of measured and predicted phases of these elements, in the same method. Most of those were relaxed by a learned potential and then loosely by DFT, which in a few left the potential's cell as it was.", "In our tests the cohesive energies of 22 transition metals missed by 0.4 eV per atom on average, and a compound carries its elements' errors in proportion.", "The states at the Fermi level are averaged over about 0.1 eV.", "A label such as Mn1 counts that element's sites, in the structure's order.", "The formation energy is relative to antiferromagnetic δ-Mn (lower in r²SCAN than its usual form), ferromagnetic bcc Fe and ferromagnetic fcc Co (lower in r²SCAN than its usual form).", "Our list of phases has no other structure of this formula, so none was compared.", "r²SCAN puts the magnetic metals Cr, Fe and Co too low in energy beside many of their compounds, so one that has been made can seem unstable, most of all where that element is among its competing phases. In our tests, the formation energies of CoSb, Co₂P, Zr₂Co, HfCo₂, FeGe, FeSi and Cr₃Si lay about 0.1 to 0.2 eV per atom above measured ones, but those of Pt's alloys with Cr or Fe (CrPt₃, FePt, FePt₃ and Fe₃Pt) lay about as far below.", "r²SCAN can give a metal moments that are too large, or that the real one lacks, and can choose the wrong order.", "r²SCAN's large moments on Mn made several metals' volumes over 5% too large in our tests."], "values": {"formation_energy_eV_per_atom": -0.156, "energy_above_hull_meV_per_atom": 48, "cohesive_energy_eV_per_atom": 4.31, "band_gap_eV": 0.0, "states_at_fermi_level_per_eV_per_atom": 0.64, "unenhanced_sommerfeld_coefficient_mJ_per_K2_per_mol_of_atoms": 1.5, "density_g_per_cm3": 8.25, "volume_Å3_per_atom": 11.48, "magnetic_order": "ferromagnetic", "kind_of_order_is_decided_in_this_method": true, "net_moment_μB_per_formula_unit": 17.12, "dimensions_of_bonding": 3, "is_polar": false, "nearest_neighbours_Å": {"Fe–Co": 2.44, "Mn–Co": 2.46}, "neighbours": {"Mn1": "8 Co at 2.46 Å and 6 Mn at 2.84 Å", "Mn2": "8 Co (4 at 2.46 and 4 at 2.49 Å), 5 Mn at 2.84 Å and 1 Fe at 2.85 Å", "Fe": "8 Co at 2.44 Å, 4 Fe at 2.84 Å and 2 Mn at 2.85 Å", "Co1": "8 Mn at 2.46 Å and 6 Co (1 at 2.83, 4 at 2.84 and 1 at 2.90 Å)", "Co2": "4 Fe at 2.44 Å, 4 Mn at 2.49 Å and 6 Co (1 at 2.76, 4 at 2.84 and 1 at 2.90 Å)"}, "lowest_mixture_of_other_formulas": [{"formula": "MnCo2", "space_group": "Cmmm", "share_of_atoms": 0.333, "formation_energy_eV_per_atom": -0.151, "structure_is_from": "our own calculations"}, {"formula": "Mn2Co", "space_group": "I4/mmm", "share_of_atoms": 0.333, "formation_energy_eV_per_atom": -0.227, "structure_is_from": "our own calculations"}, {"formula": "MnFe3Co4", "space_group": "P4/mmm", "share_of_atoms": 0.333, "formation_energy_eV_per_atom": -0.233, "structure_is_from": "Alexandria"}], "energy_above_that_mixture_meV_per_atom": 48}, "structure": {"cell": {"a": 2.84, "c": 11.39}, "sites": [["Mn", "1a", 0, 0, 0], ["Mn", "2g", 0, 0, 0.2495], ["Fe", "1b", 0, 0, 0.5], ["Co", "2h", 0.5, 0.5, 0.1241], ["Co", "2h", 0.5, 0.5, 0.3789]], "relaxed_in": "r²SCAN", "before_relaxation": {"source": "a calculated one from the Alexandria database", "space_group": "P4/mmm", "cell": {"a": 2.854, "c": 11.431}, "sites": [["Mn", "1a", 0, 0, 0], ["Mn", "2g", 0, 0, 0.2493], ["Fe", "1b", 0, 0, 0.5], ["Co", "2h", 0.5, 0.5, 0.1245], ["Co", "2h", 0.5, 0.5, 0.378]]}}, "notes_on_the_results": {"notes": ["The relaxed crystal is itself among the listed phases, one from Alexandria."]}, "run_times": {"relaxation_and_ground_state": ["The learned potential PET-OMat, first guess at the structure, which DFT may not use (8 atoms): 10 s on 4 vCPUs (Intel Xeon).", "r²SCAN single point, 17 runs (spin-polarised): from 9 s (8 atoms, 98 k-points) to 38 s (16 atoms, 256 k-points, light settings) on 4 vCPUs (AMD EPYC), summing to 5.9 min.", "r²SCAN single point, 20 runs (16 atoms, 256 k-points, spin-polarised, light settings): 9 to 23 s each on 16 vCPUs, summing to 4.8 min.", "r²SCAN relaxation, 5 runs (spin-polarised): from 11 s (8 atoms, 392 k-points, 5 steps) to 43 s (16 atoms, 216 k-points, 6 steps) on 16 vCPUs (AMD EPYC), summing to 92 s.", "r²SCAN single point, 2 runs (8 atoms, 484 k-points, spin-polarised, light settings): 56 to 73 s each on 16 vCPUs (AMD EPYC).", "r²SCAN single point, 5 runs (8 atoms, 484 k-points, spin-polarised, light settings): 69 s to 4.2 min each on 4 vCPUs (AMD EPYC), summing to 16 min.", "r²SCAN relaxation, with its SCF unconverged (16 atoms, 200 k-points, spin-polarised, 4 steps): 6.9 min on 16 vCPUs (AMD EPYC).", "r²SCAN relaxation (16 atoms, 200 k-points, spin-polarised, 16 steps): 64 min on 16 vCPUs (AMD EPYC).", "r²SCAN single point with band energies (8 atoms, 864 k-points, bands at 207 k-points, spin-polarised): 18 s on 16 vCPUs (AMD EPYC).", "r²SCAN single point with band energies (8 atoms, 864 k-points, bands at 7 k-points, spin-polarised): 20 s on 4 vCPUs (AMD EPYC).", "Together these used 23 vCPU-hours."]}}